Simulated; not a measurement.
{"formula": "ThO2", "space_group": "Fm-3m", "property": "relaxed structure and ground state", "method": {"name": "vdW-DF3-opt2", "program": "VASP 6.6.1", "in_general": "The crystal is relaxed with density functional theory in VASP, a plane-wave PAW code, using vdW-DF3-opt2, a nonlocal van der Waals functional, with spin. DFT starts from a learned potential's guess (PET-MAD or PET-OMat) where that lies near the starting structure, and from the starting structure too where the guess goes far. A few collinear magnetic orders are tried wherever a moment survives, and the relaxation keeps the starting symmetry unless such an order lowers it. All this is at 0 K, for perfectly ordered crystals, without zero-point energy, spin–orbit coupling or a Hubbard U. VASP gives the energies, forces and stresses, and our own optimiser moves the atoms and the cell, with the stress corrected for the finite cutoff."}, "notes": ["Thorium has no stable isotope, so this crystal is radioactive."], "structure": {"cell": {"a": 5.594}, "sites": [["Th", "4a", 0, 0, 0], ["O", "8c", 0.25, 0.25, 0.25]], "relaxed_in": "vdW-DF3-opt2", "starting_structure": "a measured one from the Crystallography Open Database", "before_relaxation": {"space_group": "Fm-3m", "cell": {"a": 5.592}, "sites": [["Th", "4a", 0, 0, 0], ["O", "8c", 0.25, 0.25, 0.25]]}}, "values": {"volume_Å3_per_atom": 14.59, "density_g_per_cm3": 10.02, "formation_energy_eV_per_atom": -4.115, "band_gap_eV": 4.41, "least_direct_gap_eV": 4.48, "magnetic_order": "none"}, "measured": ["Measured at an unlisted temperature: a = 5.592 Å (Hund and Dürrwächter, Zeitschrift für anorganische und allgemeine Chemie 265, 67, 1951; COD 1541590). The relaxed volume is 0.1% larger."], "notes_on_the_results": {"notes": ["Relaxed ThO₂: space group Fm-3m, 3 atoms in the primitive cell, 14.59 Å³ per atom, 10.02 g/cm³", "Neighbours: Th has 8 O at 2.42 Å [ThO₈ cube]. O has 4 Th at 2.42 Å. The shortest Th–Th distance is 3.96 Å.", "Formation energy: −4.115 eV per atom, from fcc Th (space group Fm-3m) and O₂ molecules.", "Magnetism: no moments survive from a start with parallel spins.", "Band gap (vdW-DF3-opt2): 4.41 eV, indirect, from a point near k = (0.53, 0.53, 0) to a point near k = (0.66, 0.66, 0). At their nearest, the two edges' k-points lie 0.22 Å⁻¹ apart. The least direct gap is 4.48 eV, at a point near k = (0.6, 0.6, 0). Here k is in the reciprocal axes of the conventional cell."]}, "run_times": {"this_calculation": ["VASP, vdW-DF3-opt2 single point, 2 runs (3 atoms): 13 s (5×5×5 k-mesh, spin-polarised, light settings) and 15 s (432 k-points) on 16 vCPUs (AMD EPYC).", "The learned potential PET-OMat, finite-difference Hessian to precondition DFT's relaxation (3 atoms): 8 s on 4 vCPUs (Intel Xeon).", "VASP, vdW-DF3-opt2 relaxation (3 atoms, 5×5×5 k-mesh, 2 steps): 21 s on 16 vCPUs (AMD EPYC).", "VASP, vdW-DF3-opt2 single point with band energies (3 atoms, 6×6×6 k-mesh, bands at 125 k-points): 31 s on 16 vCPUs (AMD EPYC).", "Together these used 22 vCPU-minutes."]}}